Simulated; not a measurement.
{"formula": "C20H14S2", "space_group": "P-1", "property": "relaxed structure and formation energy", "method": {"name": "r²SCAN+rVV10", "program": "dft", "known_error": "On molecular and organic crystals with hydrogen in our tests, none with a Hubbard U, it put 14 formation energies 0.1 eV per atom below their measured enthalpies, and made volumes 5% too small, on average. Its competing phases and elements may have used any of our builds. Put on one zero, their energies agreed within 0.13 meV per atom in nine of ten, but about one magnetic run in fifty ended in another state."}, "notes": ["The hull is built from a list of measured and predicted phases of these elements, in the same method. Most of those were relaxed by a learned potential and then loosely by DFT, which in a few left the potential's cell as it was.", "The formation energy leaves out zero-point energy, which matters with so much hydrogen.", "The cohesive energy is relative to free atoms, and not to free molecules.", "An organic compound can lie far above the hull and still keep, since its bonds change only over high barriers.", "The groups are judged by their atoms' distances, and leave out bonds to metals.", "A label such as C1 counts that element's sites, in the structure's order.", "The formation energy is relative to graphite, H₂ molecules and orthorhombic S₈.", "Our list of phases has no other structure of this formula, so none was compared.", "In a crystal of molecules, the gap in r²SCAN+rVV10 was typically 35 to 45% narrower than by G₀W₀ in our tests."], "values": {"formation_energy_eV_per_atom": 0.046, "energy_above_hull_meV_per_atom": 172, "cohesive_energy_eV_per_atom": 5.32, "band_gap_eV": 2.2, "gap_is_direct": false, "least_direct_gap_eV": 2.21, "density_g_per_cm3": 1.41, "volume_Å3_per_atom": 10.39, "magnetic_order": "none", "covalent_groups_of_non_metals_per_formula_unit": {"C20H14S2": 1}, "dimensions_of_bonding": 0, "is_polar": false, "nearest_neighbours_Å": {"C–H": 1.08, "C–C": 1.38, "C–S": 1.64}, "neighbours": {"C1, C2, C3, C4, C5, C6, C7, C10, C12, C13, C15, C16, C17 and C18": "1 H at 1.08 to 1.09 Å and 2 C at 1.38 to 1.40 Å (C–C–C 119 to 121°)", "C8, C11, C14 and C20": "3 C at 1.39 to 1.53 Å", "C9": "1 C at 1.46 Å and 2 S at 1.64 and 1.73 Å", "C19": "3 C (1 at 1.51 and 2 at 1.53 Å) and 1 S at 1.87 Å", "H1, H2, H3, H4, H5, H6, H7, H8, H9, H10, H11, H12, H13 and H14": "1 C at 1.08 to 1.09 Å", "S1": "1 C at 1.64 Å", "S2": "2 C at 1.73 and 1.87 Å (96° apart)"}, "lowest_mixture_of_other_formulas": [{"formula": "CH4", "space_group": "I-43m", "share_of_atoms": 0.486, "formation_energy_eV_per_atom": -0.258, "structure_is_from": "the Materials Project"}, {"formula": "C", "share_of_atoms": 0.458}, {"formula": "S", "share_of_atoms": 0.056}], "energy_above_that_mixture_meV_per_atom": 172}, "structure": {"cell": {"a": 8.901, "b": 8.996, "c": 11.567, "alpha": 92.87, "beta": 110.2, "gamma": 117.27}, "sites": [["C", "2i", 0.0055, 0.0153, 0.2786], ["C", "2i", 0.0529, 0.2115, 0.612], ["C", "2i", 0.0643, 0.9138, 0.3451], ["C", "2i", 0.0995, 0.3849, 0.0871], ["C", "2i", 0.1093, 0.3588, 0.9716], ["C", "2i", 0.1697, 0.009, 0.746], ["C", "2i", 0.2269, 0.2346, 0.6355], ["C", "2i", 0.2345, 0.5394, 0.1793], ["C", "2i", 0.2421, 0.5806, 0.3055], ["C", "2i", 0.2536, 0.4857, 0.9483], ["C", "2i", 0.2875, 0.1339, 0.703], ["C", "2i", 0.3255, 0.1101, 0.1064], ["C", "2i", 0.3515, 0.9703, 0.1241], ["C", "2i", 0.378, 0.6666, 0.1558], ["C", "2i", 0.3885, 0.6394, 0.0402], ["C", "2i", 0.3909, 0.8575, 0.6752], ["C", "2i", 0.4143, 0.7172, 0.6937], ["C", "2i", 0.4428, 0.267, 0.1973], ["C", "2i", 0.4848, 0.1699, 0.7385], ["C", "2i", 0.4921, 0.9843, 0.234], ["H", "2i", -0.0091, 0.2891, 0.1095], ["H", "2i", 0.0097, 0.2926, 0.5607], ["H", "2i", 0.0059, 0.2399, 0.8987], ["H", "2i", 0.0971, 0.1152, 0.2468], ["H", "2i", 0.2007, 0.9325, 0.3637], ["H", "2i", 0.2131, 0.9278, 0.797], ["H", "2i", 0.2144, 0.0966, 0.0206], ["H", "2i", 0.2601, 0.4639, 0.8575], ["H", "2i", 0.2619, 0.8495, 0.052], ["H", "2i", 0.3155, 0.3304, 0.5995], ["H", "2i", 0.2804, 0.8442, 0.589], ["H", "2i", 0.3205, 0.5961, 0.6214], ["H", "2i", 0.4243, 0.3766, 0.1828], ["H", "2i", 0.5001, 0.7372, 0.0216], ["S", "2i", 0.0874, 0.4624, 0.3583], ["S", "2i", 0.4412, 0.7764, 0.3942]], "relaxed_in": "r²SCAN+rVV10", "before_relaxation": {"source": "a measured one from the Crystallography Open Database", "space_group": "P-1", "cell": {"a": 8.917, "b": 9.148, "c": 11.846, "alpha": 92.8, "beta": 110.46, "gamma": 116.89}, "sites": [["C", "2i", 0.0065, 0.0075, 0.2817], ["C", "2i", 0.0519, 0.2187, 0.6169], ["C", "2i", 0.0646, 0.9065, 0.3444], ["C", "2i", 0.1047, 0.3858, 0.0878], ["C", "2i", 0.1141, 0.3627, 0.9752], ["C", "2i", 0.1688, 0.0167, 0.7432], ["C", "2i", 0.2257, 0.2421, 0.6404], ["C", "2i", 0.2384, 0.5368, 0.1788], ["C", "2i", 0.2468, 0.5749, 0.3035], ["C", "2i", 0.2569, 0.4883, 0.9528], ["C", "2i", 0.2861, 0.1413, 0.704], ["C", "2i", 0.333, 0.1044, 0.1087], ["C", "2i", 0.3577, 0.9659, 0.1255], ["C", "2i", 0.3797, 0.6629, 0.1565], ["C", "2i", 0.3901, 0.6382, 0.0438], ["C", "2i", 0.3973, 0.8724, 0.6745], ["C", "2i", 0.4195, 0.7339, 0.6917], ["C", "2i", 0.4443, 0.2546, 0.1995], ["C", "2i", 0.4852, 0.1775, 0.7389], ["C", "2i", 0.4915, 0.9751, 0.2347], ["H", "2i", 0.015, 0.303, 0.11], ["H", "2i", 0.017, 0.292, 0.571], ["H", "2i", 0.028, 0.263, 0.915], ["H", "2i", 0.088, 0.098, 0.255], ["H", "2i", 0.184, 0.931, 0.353], ["H", "2i", 0.203, 0.949, 0.782], ["H", "2i", 0.243, 0.097, 0.033], ["H", "2i", 0.262, 0.473, 0.873], ["H", "2i", 0.288, 0.864, 0.061], ["H", "2i", 0.303, 0.325, 0.609], ["H", "2i", 0.31, 0.864, 0.602], ["H", "2i", 0.346, 0.631, 0.629], ["H", "2i", 0.43, 0.35, 0.187], ["H", "2i", 0.478, 0.719, 0.026], ["S", "2i", 0.0977, 0.4563, 0.3563], ["S", "2i", 0.4433, 0.7678, 0.3903]]}}, "measured": ["Measured at 173 K: a = 8.917 Å, b = 9.148 Å, c = 11.846 Å, α = 92.80°, β = 110.46° and γ = 116.89° (Nell et al., Environ. Sci.: Nano, 2016; COD 1540454). The relaxed volume is 4.4% smaller. In the measured cell, the relaxed fractional coordinates put every atom but H within 0.15 Å of its measured place, and every H within 0.30 Å. A measured place of H is often rough, above all where it was found with X-rays, which hardly see H and put it too near the atom that it is bonded to."], "notes_on_the_results": {"notes": ["DFT reaches this structure both by itself and after a learned potential has taken the relaxation's first steps. No distortion of lower symmetry was looked for, except any that an order of spins or orbitals brings, so the crystal may be unstable against one.", "The strongest bonds, judged by their lengths, form separate C₂₀H₁₄S₂ groups, and the shortest contact between those is H–H at 2.10 Å. Between atoms other than H it is C–C at 3.50 Å.", "No moments survive from a start with parallel spins.", "The band gap is indirect, from a point near k = (0.27, 0.42, −0.5) to the zone-boundary point k = (0, 0, 0.5). The least direct gap lies at the zone-boundary point k = (−0.5, 0.5, 0.5). Here k is in the reciprocal axes of the conventional cell."]}, "run_times": {"relaxation_and_ground_state": ["The learned potential PET-MAD, first guess at the structure, which DFT may not use (72 atoms): 66 s on 4 vCPUs (AMD EPYC).", "r²SCAN+rVV10 single point, 2 runs (72 atoms, 12 k-points, spin-polarised): 14 to 19 s each on 16 vCPUs (AMD EPYC).", "r²SCAN+rVV10 relaxation, 4 runs (72 atoms): from 16 s (12 k-points, 8 steps) to 34 s (12 k-points, 11 steps) on 16 vCPUs (AMD EPYC), summing to 1.7 min.", "r²SCAN+rVV10 single point with band energies, 2 runs (72 atoms, 18 k-points): 20 s (bands at 70 k-points) and 52 s (bands at 45 k-points) on 16 vCPUs.", "Together these used 59 vCPU-minutes."]}}